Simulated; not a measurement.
{"formula": "C13H9ClN2O2S", "space_group": "P-1", "property": "refractive index and optical absorption", "method": {"name": "r²SCAN+rVV10 by independent particles, moved to HSE06's gap, without excitons, local fields, phonons or spin–orbit coupling", "program": "dft", "known_error": "In our tests on three crystals of molecules or rare-gas atoms the refractive index was 6 to 9% too high, partly because their relaxed cells are denser than the measured ones."}, "notes": ["Local fields, which are strong in a molecule or a molecular ion, would lower the index most along its bonds, and can halve the birefringence, though they hardly changed a carbonate's.", "The onsets rest on HSE06's gap, which is too narrow in such crystals, and leave out excitons, which lower a real edge and so take back much of that error, or reverse it. In our two tests, that gap lay 0.3 and 0.4 eV above the measured edge of absorption.", "Coordinates of k are in the reciprocal axes of the conventional cell.", "The remaining notes are on the crystal's structure and ground state.", "In a crystal of molecules, the gap in r²SCAN+rVV10 was typically 35 to 45% narrower than by G₀W₀ in our tests."], "values": {"refractive_index_at_long_wavelengths": 1.88, "electronic_permittivity": 3.52, "refractive_index_at_589_nm": 1.96, "refractive_index_at_589_nm_by_polarisation": {"at 25° from b": 1.57, "at 41° from c": 2.02, "at 52° from a": 2.23}, "birefringence_at_long_wavelengths": 0.537, "birefringence_at_589_nm": 0.659, "abbe_number": 13, "onset_of_direct_absorption_at_1_per_μm_eV": 3.42, "onset_above_band_gap_eV": 0.16, "onset_of_direct_absorption_at_10_per_μm_eV": 3.42, "direct_absorption_at_589_nm_per_μm": 0, "efficiency_of_an_ideal_solar_cell_0.5_μm_thick_by_direct_absorption_percent": 1.5}, "structure": {"cell": {"a": 7.173, "b": 7.594, "c": 11.052, "alpha": 95.17, "beta": 99.03, "gamma": 96.93}, "sites": [["C", "2i", -0.0015, 0.371, 0.1503], ["C", "2i", 0.0417, 0.2133, 0.9581], ["C", "2i", 0.0725, 0.7419, 0.9566], ["C", "2i", 0.1914, 0.4427, 0.1729], ["C", "2i", 0.2324, 0.2863, 0.9824], ["C", "2i", 0.2562, 0.1312, 0.3894], ["C", "2i", 0.3091, 0.4006, 0.0883], ["C", "2i", 0.3362, 0.2172, 0.5045], ["C", "2i", 0.349, 0.7421, 0.5469], ["C", "2i", 0.3789, 0.1099, 0.3046], ["C", "2i", 0.4273, 0.8275, 0.6639], ["C", "2i", 0.4323, 0.6282, 0.3347], ["C", "2i", 0.4705, 0.7192, 0.4623], ["H", "2i", 0.0157, 0.8747, 0.1253], ["H", "2i", 0.094, 0.5952, 0.785], ["H", "2i", 0.1055, 0.0816, 0.3659], ["H", "2i", 0.1517, 0.5721, 0.336], ["H", "2i", 0.1981, 0.6935, 0.5245], ["H", "2i", 0.323, 0.2541, 0.9162], ["H", "2i", 0.3232, 0.0452, 0.2123], ["H", "2i", 0.3358, 0.8465, 0.7316], ["H", "2i", 0.4579, 0.4548, 0.1055], ["O", "2i", 0.0923, 0.3953, 0.6043], ["O", "2i", 0.1554, 0.115, 0.685], ["N", "2i", 0.2553, 0.5527, 0.2848], ["N", "2i", 0.4197, 0.3752, 0.722], ["S", "2i", 0.2279, 0.2714, 0.6329], ["Cl", "2i", 0.3127, 0.8287, 0.9852]], "relaxed_in": "r²SCAN+rVV10", "starting_structure": "a measured one from the Crystallography Open Database"}, "ground_state": {"method": "r²SCAN+rVV10", "program": "dft", "energy_above_hull_meV_per_atom": 291, "magnetic_order": "none"}, "notes_on_the_results": {"notes": ["Every transition is moved up by 0.68 eV, which makes the least direct gap 3.42 eV, as in HSE06. The band gap in HSE06 is 3.27 eV, and without phonons nothing is absorbed between the two.", "The transition across r²SCAN+rVV10's least direct gap, at a point near k = (0.33, 0.29, −0.25), is weak: its Kane energy 2|p|²/m is 0.40 eV, as a mean over polarisations. The first transition at that point whose mean Kane energy is 1 eV or more lies 0.27 eV higher. But absorption is strong just above that gap, so the transition across the least direct gap doesn't describe the edge.", "Some polarisation reaches 1 per μm at 3.42 eV, and each has done so by 3.87 eV. But they don't all reach it at once until 4.71 eV.", "Up to 10 eV, the mean ε₂, smoothed by 0.1 eV, has 5 peaks, of which the lowest in energy and the most prominent are 2.1 at 3.9 eV, 3.9 at 4.8 eV, 4.8 at 5.5 eV and 4.3 at 5.9 eV.", "The remaining notes are on the crystal's structure and ground state.", "Its volume ends 6% smaller than in the measured structure from which it began. The calculation leaves out thermal and zero-point expansion."]}, "run_times": {"this_property": ["HSE06 single point with band energies (56 atoms, 18 k-points, bands at 7 k-points): 40 s on 32 vCPUs (Intel Xeon).", "r²SCAN+rVV10 single point with independent-particle optics (56 atoms, 36 k-points, 18-point k-mesh for the optics, 235 bands, k·p interpolation between the k-points): 52 s on 16 vCPUs (Intel Xeon).", "r²SCAN+rVV10 single point with independent-particle optics (56 atoms, 36 k-points, 1 k-point for the optics, 80 empty bands): 38 s on 16 vCPUs (Intel Xeon).", "Together these used 45 vCPU-minutes."]}}